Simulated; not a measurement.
{"formula": "Tm2Fe2Si2C", "space_group": "C2/m", "property": "plasma frequency and Fermi velocity", "method": {"name": "r²SCAN", "program": "Our DFT code and BoltzTraP2 26.3.1", "known_error": "In our tests on 28 metals, its plasma frequencies missed the measured ones by 13% in the median and were mostly too high, most of all in the magnets Fe and FeSn, at 1.7 and 2.6 times the measured."}, "notes": ["BoltzTraP2 interpolated the bands from 3968 irreducible k-points. The sums over the Fermi surface are at 300 K, without spin–orbit coupling, averaged over magnetic domains. The plasma frequency is Drude's, unscreened. All electrons are taken to have one mean free path λ, which isn't calculated. Correlations that make electrons heavier are left out.", "These are the figures of the magnetic order that is given, and can change much with that order.", "The remaining notes are on the crystal's structure and ground state.", "Tm is calculated as trivalent, with its 4f electrons held in the core, so their moment and levels are left out. Its PAW file is pslibrary's, regenerated with an added f projector that was set by agreement with VASP.", "r²SCAN can give a metal moments that are too large, or that the real one lacks, and can choose the wrong order."], "caution": "The crystal's structure or ground state is in some doubt; see the notes after the results.", "values": {"plasma_frequency_eV": 1.58, "rms_fermi_velocity_1e5_m_per_s": 2.11, "resistivity_times_mean_free_path_1e-16_ohm_m2": 46.2, "lowest_plasma_frequency_eV": 1.28, "highest_plasma_frequency_eV": 1.77, "resistivity_times_mean_free_path_along_best_axis_1e-16_ohm_m2": 37.0, "resistivity_times_mean_free_path_along_worst_axis_1e-16_ohm_m2": 65.3}, "structure": {"cell": {"a": 10.448, "b": 3.883, "c": 6.676, "beta": 129.17}, "sites": [["Tm", "4i", 0.4416, 0, 0.1745], ["Fe", "4i", 0.2024, 0, 0.3048], ["Si", "4i", 0.1565, 0, 0.6047], ["C", "2a", 0, 0, 0]], "relaxed_in": "r²SCAN", "starting_structure": "a calculated one from the Materials Project"}, "ground_state": {"method": "r²SCAN", "program": "our DFT code", "energy_above_hull_meV_per_atom": 0, "magnetic_order_without_4f_moments": "antiferromagnetic"}, "notes_on_the_results": {"notes": ["The plasma frequency is 1.77 eV at 7° from the normal to the bc plane, 1.65 along b and 1.28 at 7° from c, with a root mean square of 1.58.", "The resistivity times λ is 37.0 × 10⁻¹⁶ Ω m² at 6° from the normal to the bc plane, 44.4 along b and 65.3 at 6° from c, with a harmonic mean of 46.2.", "The remaining notes are on the crystal's structure and ground state.", "In its magnetic order, a distortion shifts atoms by up to 0.01 Å, which is averaged out in the structure that is given."]}, "run_times": {"this_property": ["Our DFT code, r²SCAN single point with band energies, 14 runs (14 atoms, 576 k-points, spin-polarised): from 43 s (bands at 202 k-points) to 84 s (bands at 468 k-points) on 16 vCPUs (AMD EPYC), summing to 16 min.", "BoltzTraP2, band interpolation and Boltzmann transport, 3 runs (14 atoms, 12 bands): from 4 s (202 irreducible k-points) to 11 s (1,402 irreducible k-points) on 4 vCPUs (AMD EPYC), summing to 20 s.", "BoltzTraP2, band interpolation and Boltzmann transport (14 atoms, 12 bands, 3,968 irreducible k-points): 38 s on 32 vCPUs (AMD EPYC).", "Together these used 4.6 vCPU-hours."]}}